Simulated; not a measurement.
{"film": "amorphous InGaZnO₄ (cooled at 270 K/ps)", "defect": "one added H", "method": "Plane-wave PAW DFT in VASP 6.6.1, with the potentials In_d, Ga_d_GW, Zn, O and H, at 450 eV, in a periodic amorphous cell of about 72 metal atoms, made self-consistent at the one k-point (¼, ¼, ¼). Each run begins with a rough one in PBEsol, which in a charged cell gives a BRMIX warning, as it starts from neutral atoms. Every run is a single point at a structure that r²SCAN relaxed in our DFT code, in a cell that a learned potential had quenched. A defect's structure is a minimum from a search about one site. It needn't be the lowest there, nor its charge the stable one. The cell has one defect for about 100 O, and a uniform background cancels any charge. Its O are matched to the perfect film's by the least movement, which also names any vacant site, and a distance from the defect is from the nearest of that site and its H. r²SCAN and LAK are meta-GGAs, and HSE06 is a screened hybrid. A quadrupole coupling, as NMR sees it, is C_Q = eQV_zz/h, where V_zz is the largest principal value in size of the electric field gradient at the nucleus, with the atoms at rest and no spin. η is that tensor's asymmetry, from 0 to 1, and near 1 the sign of C_Q means little. Q is 2.85783 for ²H, −25.58 for ¹⁷O, 772 for ¹¹⁵In, 107 for ⁷¹Ga and 122 for ⁶⁷Zn, in mb (Pyykkö, Mol. Phys. 116, 1328, 2018), the last good to 8%. The cores are frozen, so their polarisation is left out. The atoms described are any H, any hydroxyl's O, the nearest metal to any H on metal and, where electrons are trapped, the nearby metal or pair of metals whose spheres gain most s electrons in r²SCAN. Beside an H, those must also match the metals that hold the electrons in our DFT code. If that leaves no O or no metal, the most changed one is added, which is that within 4 Å whose 1s level the defect moves most, up or down. In, Ga and Zn count as bonded to O within 2.65, 2.35 and 2.5 Å, and to H within 2.45, 2.2 and 2.25, and H to O within 1.3.", "film's_making": "The film is modelled by 8 cubic, periodic and stoichiometric cells of 168 atoms, with no surface and no hydrogen of their own. A learned potential cooled each from a melt, at 270 K/ps from 1,900 to 700 K, at no pressure. r²SCAN relaxed the cells to zero pressure, though a cube keeps a shear stress of about 1 GPa, and aged them: it put a vacancy (neutral, and +2) or a proton at each O, or a hydride beside each metal atom, relaxed, undid that and relaxed again, and kept any form that was over 0.04 eV lower with no O–O or metal–metal bond. A wider search can still find lower ones. A sputtered or ALD film isn't made so, and its structure may differ.", "known_errors": "Against PySCF's r²SCAN with all electrons in 11 small molecules, the gradients at In, Ga and Zn were on average 10 to 12% too small with the usual potentials, and 2 to 4% with semicore ones, which free the next s and p shells. With either they were about 4% too small at O, and 3% too large at H. In four cells of amorphous InGaZnO₄, semicore potentials raised In's by 10%, Ga's by 9% and Zn's by 4%. No value here is corrected for that. In five defects' cells with the usual potentials, a cutoff of 600 eV or four k-points moved an element's in r²SCAN by under 1% on average. No larger cell was tried, and no second code has repeated a film.", "lab_check": "Against seven measured couplings of Zn, Ga and O in crystalline oxides and hydroxides, r²SCAN's median miss was 20%, which misses our bar of 15%, LAK's 20% and HSE06's 18%. r²SCAN's were 20 to 26% too small at three Ga, 43% at the one Zn, and up to 17% too large at three O. With semicore potentials, which we tried afterwards, its median miss was 18%. We found none at In or H, or in a film.", "series": "Quadrupole couplings: added H atoms in amorphous InGaZnO₄ (cooled at 270 K/ps)", "cell": {"name": "cell 4, site 79", "atoms_with_no_defect": "In24 Ga24 Zn24 O96", "side_Å": 12.87, "film's_density_g/cm³": 5.75}, "charge": "−1", "hydrogen_is": "H on metal", "atoms_within_4_Å_of_the_defect_or_described_below,_by_their_numbers_in_this_cell,_xyz_in_Å": "H 168: 0.00 0.00 0.00; Ga 27: -0.96 -1.36 -0.02; In 12: 1.15 2.04 -0.05; O 107: 2.37 0.31 -0.58; O 166: 0.34 -2.16 -1.17; O 162: -0.87 2.26 -0.61; O 134: -2.51 -0.17 -0.13; Ga 26: 1.61 -0.92 -1.73; Ga 47: -2.06 1.49 0.63; O 105: -0.86 -1.73 1.79; O 158: 1.63 1.42 1.96; O 74: -1.39 1.08 2.36; O 79: 0.70 0.23 -2.88; Zn 58: -0.95 1.65 -2.43; Ga 29: 0.53 0.85 3.28; Ga 25: -1.95 -0.63 2.95; Ga 36: 3.50 0.20 0.88; O 159: -2.33 -2.89 0.10; Ga 24: 0.41 -2.46 2.99; O 82: -2.31 0.40 -3.14; O 80: -0.24 -0.78 3.90", "about_this_form": ["This form came from a search for H on metal, which usually isn't the lowest at this charge: in r²SCAN a hydroxyl beside a metal–metal bond is often lower."], "nuclei": [{"nucleus": "²H of atom 168", "is": "an H on metal", "neighbours_(and_how_many_O_each_metal_has)": "Ga at 1.67 Å (4 O), In at 2.34 Å (5 O); nearest O at 2.46 and 2.48 Å", "C_Q_MHz": {"r²SCAN": 0.059, "LAK": 0.062, "HSE06": 0.061}, "η": {"r²SCAN": 0.2, "LAK": 0.2, "HSE06": 0.18}}, {"nucleus": "¹⁷O of atom 159", "is": "the most changed O within 4 Å", "neighbours_(and_how_many_O_each_metal_has)": "Zn at 1.87 Å (4 O), Zn at 1.94 Å (5 O), Zn at 2.01 Å (5 O), Ga at 2.06 Å (4 O)", "from_the_defect_Å": 3.72, "in_the_perfect_film": "Ga at 1.89 Å (4 O), Zn at 1.90 Å (4 O), Zn at 1.94 Å (4 O), Zn at 2.04 Å (5 O)", "moved_from_there_Å": 0.18, "in_the_perfect_film_in_r²SCAN": {"C_Q_MHz": -2.07, "η": 0.68}, "C_Q_MHz": {"r²SCAN": -1.89, "LAK": -1.86, "HSE06": -1.92}, "η": {"r²SCAN": 0.32, "LAK": 0.32, "HSE06": 0.35}}, {"nucleus": "⁷¹Ga of atom 27", "is": "the nearest metal to an H on metal", "neighbours": "O at 1.85, 1.91, 1.96 and 2.06 Å; H at 1.67 Å; nearest metal Zn at 3.05 Å", "from_the_defect_Å": 1.67, "in_the_perfect_film": "O at 1.80, 1.83, 1.88 and 1.89 Å; nearest metal Zn at 2.94 Å", "moved_from_there_Å": 0.33, "in_the_perfect_film_in_r²SCAN": {"C_Q_MHz": 12.3, "η": 0.98}, "C_Q_MHz": {"r²SCAN": 11.2, "LAK": 11.2, "HSE06": 11.6}, "η": {"r²SCAN": 0.95, "LAK": 0.94, "HSE06": 0.92}}], "other_atoms_within_4_Å": {"columns": "the atom (and its neighbours), its distance from the defect in Å, C_Q in MHz in the perfect film in r²SCAN, the same here in r²SCAN, LAK and HSE06, and η here in r²SCAN", "rows": ["In 12 (5 O and 1 H, was 5 O) 2.34 -116 -115 -114 -122 0.78", "O 107 (InGa2) 2.46 5.94 6.13 5.76 6.34 0.46", "O 166 (Ga2Zn) 2.48 5.98 4.93 4.55 5.12 0.33", "O 162 (InGaZn) 2.50 5.59 5.64 5.33 5.80 0.16", "O 134 (Ga2Zn2) 2.52 4.57 3.75 3.56 3.88 0.88", "Ga 26 (4 O) 2.54 7.9 -11.7 -11.6 -12.2 0.57", "Ga 47 (4 O) 2.62 -17.4 -15.0 -15.0 -15.6 0.91", "O 105 (Ga3Zn, was Ga3) 2.63 4.45 4.47 4.29 4.65 0.09", "O 158 (InGa2) 2.92 4.38 3.37 3.19 3.54 0.84", "O 74 (InGa3) 2.94 3.66 3.39 3.23 3.48 0.25", "O 79 (InGaZn2) 2.97 2.52 2.32 2.17 2.47 0.89", "Zn 58 (4 O) 3.09 25.9 29.0 29.7 29.6 0.41", "Ga 29 (5 O) 3.43 20.8 22.6 22.9 23.4 0.80", "Ga 25 (5 O) 3.59 -16.8 15.4 15.5 15.9 0.87", "Ga 36 (4 O) 3.61 11.1 10.4 10.5 10.8 0.39", "Ga 24 (5 O) 3.89 10.1 -11.4 -11.5 -11.8 0.75", "O 82 (GaZn3) 3.92 -2.84 -2.85 -2.68 -2.98 0.66", "O 80 (InGa3) 3.99 -1.37 -1.35 -1.33 -1.35 0.72"]}, "run_times": ["r²SCAN ground state, with core levels and field gradients, in VASP, 2 runs (168 to 169 atoms): 773 to 1,088 s each on 16 vCPUs (Intel Xeon).", "LAK ground state, with core levels and field gradients, in VASP (169 atoms): 1,184 s on 16 vCPUs (AMD EPYC).", "HSE06 ground state, with core levels and field gradients, in VASP (169 atoms): 3,403 s on 16 vCPUs (AMD EPYC)."]}